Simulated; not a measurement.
{"formula": "MnRuP", "space_group": "P2_1/c", "property": "electric field gradients and quadrupole couplings", "method": {"name": "r²SCAN", "program": "dft", "known_error": "In our tests on 74 crystals, none a known magnet or with a U, 83 quadrupole couplings lay typically 10% from the measured ones, but small ones can be far off, and in four salts with nearly degenerate d orbitals Fe's Mössbauer splittings were mostly 1.6 to 3 times too large."}, "notes": ["The gradients are for atoms at rest. Vzz is the tensor's principal value of largest size. A coupling is the size of eQVzz/h, for the isotope's tabulated quadrupole moment Q (Stone, IAEA, INDC(NDS)-0833, 2021).", "The gradients are those of the magnetic state, whose order, uneven filling of the orbitals or slight distortion can give a site a gradient or an asymmetry that the structure's symmetry forbids. Where it makes a site's atoms differ, the largest is given. An NQR line leaves out the hyperfine field of that order, which would split it.", "The remaining notes are on the crystal's structure and ground state.", "r²SCAN can give a metal moments that are too large, or that the real one lacks, and can choose the wrong order."], "caution": "Some of these results are doubtful; see the notes after them.", "structure": {"cell": {"a": 3.803, "b": 5.757, "c": 7.613, "beta": 115.1}, "sites": [["Mn", "4e", 0.1929, 0.1362, 0.4443], ["Ru", "4e", 0.3949, 0.5239, 0.6646], ["P", "4e", 0.1416, 0.7389, 0.3743]], "relaxed_in": "r²SCAN", "starting_structure": "a calculated one from the Open Quantum Materials Database"}, "values": {"sites": {"Mn": {"Vzz_1e21_V_per_m2": 1.71, "asymmetry": 0.88, "Vzz_axis": "at 53° to its shortest bond (to P)", "isotope": "55Mn", "quadrupole_coupling_size_MHz": 13.6, "highest_NQR_line_MHz": 3.68}, "Ru": {"Vzz_1e21_V_per_m2": -2.4, "asymmetry": 0.73, "isotope": "101Ru", "quadrupole_coupling_size_MHz": 26.7, "highest_NQR_line_MHz": 7.38}, "P": {"Vzz_1e21_V_per_m2": -2.25, "asymmetry": 0.34}}}, "ground_state": {"method": "r²SCAN", "program": "dft", "energy_above_hull_meV_per_atom": 212, "magnetic_order": "antiferromagnetic"}, "notes_on_the_results": {"notes": ["By Löwdin's projections, Mn's d orbitals hold 5.84 electrons, and dxy + dx²−y² − (dxz + dyz)/2 − dz² is +0.02, with z along the axis of Vzz. These counts move charge from anions to cations, so they compare only between sites with like neighbours, and to about 0.03 electron. A positive imbalance makes Vzz more positive, but uneven p orbitals, which aren't counted, often outweigh it.", "At Ru and P, a coarser mesh of k-points may change the gradient by up to a quarter, or by 0.04 × 10²¹ V/m² where it is small.", "Where the asymmetry is near 1, Vzz's sign and axis say little.", "The remaining notes are on the crystal's structure and ground state.", "The crystal's relaxation began in space group Pnma with 12 atoms in the primitive cell, and didn't keep that symmetry.", "The crystal lies 212 meV per atom above another structure of this formula, one built by analogy with a form of MnFeP, in space group Pnma.", "Against the structure on which the magnetic orders were first compared, the lowest one's relaxation strains the crystal by up to 4.7% and shifts atoms by up to 0.08 Å."]}, "run_times": {"this_property": ["r²SCAN single point with electric field gradients, 2 runs (24 atoms, spin-polarised): 73 s (288 k-points) and 2.0 min (630 k-points) on 16 vCPUs (AMD EPYC).", "r²SCAN single point (24 atoms, 360 k-points, spin-polarised): 1.7 min on 16 vCPUs (AMD EPYC).", "Together these used 80 vCPU-minutes."]}}